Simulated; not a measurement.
{"formula": "Ba5Eu8Zn4O21", "space_group": "I4/m", "property": "effective masses", "method": {"name": "r²SCAN without spin–orbit coupling or phonons, as the bare bands' conductivity masses, averaged over each edge's carriers at 300 K", "program": "The DFT code and BoltzTraP2 26.3.1"}, "notes": ["A carrier's mass is the harmonic mean over directions.", "The distance to the next band is the least at one k-point, among the states within 0.1 eV of the edge.", "A density-of-states mass is that of one band with both spins which would hold as many carriers.", "Spin–orbit coupling on its heavy atoms can change the masses markedly.", "The moments are held in their order, which a real crystal may have lost at 300 K. Another order, even of nearly the same energy, can halve or double a heavy mass.", "Coordinates of k are in the reciprocal axes of the conventional cell.", "The remaining notes are on the crystal's structure and ground state.", "r²SCAN puts Eu's filled 4f levels too high, which narrows the gap of a compound of divalent Eu or closes it, and its volume can be 5% too small. It also binds trivalent Eu too weakly, by about 0.6 eV for each Eu atom beyond its usual error, in our test against measurement.", "Beside the open 4f shell of trivalent Ce, Eu or Yb, the gap in r²SCAN usually opens at the 4f levels, and was 4 to 8 times too narrow in our tests on five oxides.", "r²SCAN can choose the wrong magnetic order, or give one to a crystal that really has none."], "caution": "Some of these results are doubtful; see the notes after them.", "values": {"electron_mass_mₑ": 22, "electron_masses_by_direction_mₑ": {"in the ab plane": 18, "along c": 43}, "electron_density_of_states_mass_mₑ": 10, "effective_density_of_conduction_states_at_300_K_per_cm3": 8.2e+20, "conduction_bottom_at": "zone-boundary point k = (0.5, 0.5, 0)", "distance_to_the_next_conduction_band_of_its_spin_eV": 0.0, "distance_to_the_conduction_bottom_of_the_other_spin_eV": 3.29, "hole_mass_mₑ": 6.4, "hole_masses_by_direction_mₑ": {"in the ab plane": 34, "along c": 2.4}, "hole_density_of_states_mass_mₑ": 4.8, "effective_density_of_valence_states_at_300_K_per_cm3": 2.7e+20, "valence_top_at": "Γ", "distance_to_the_next_valence_band_of_its_spin_eV": 0.0, "distance_to_the_valence_top_of_the_other_spin_eV": 0.54}, "structure": {"cell": {"a": 13.973, "c": 5.773}, "sites": [["Ba", "2a", 0, 0, 0], ["Ba", "8h", 0.1381, 0.4683, 0], ["Eu", "8h", 0.1657, 0.7504, 0], ["Eu", "8h", 0.3572, 0.5886, 0], ["Zn", "8h", 0.0424, 0.2533, 0], ["O", "2b", 0, 0, 0.5], ["O", "8h", 0.0319, 0.6258, 0], ["O", "16i", 0.0455, 0.8207, 0.2463], ["O", "16i", 0.1463, 0.2605, 0.2444]], "relaxed_in": "r²SCAN", "starting_structure": "a measured one from the Crystallography Open Database"}, "ground_state": {"method": "r²SCAN", "program": "dft", "energy_above_hull_meV_per_atom": 0, "magnetic_order": "ferromagnetic"}, "notes_on_the_results": {"notes": ["HSE06 puts the valence top at zone-boundary point k = (0.5, 0.5, 0), so the holes' masses may differ from these.", "The gap of these bands, 0.30 eV, is well under HSE06's, 3.06, so their edges may be other states than the real ones, or have other shapes.", "The remaining notes are on the crystal's structure and ground state.", "Its Eu has a moment of about 6 μB, which marks it as trivalent, or nearly so. The real trivalent ion has no moment in its ground state, since its orbital moment, which is left out here, cancels its spin. r²SCAN also puts its one empty majority-spin 4f level at or just above the Fermi level, which closes any real gap or makes it far too narrow."], "on_the_method": {"known_error": "We have no test on magnets or on bands as narrow as its electrons' and holes', whose masses depend strongly on the functional, and whose real carriers often hop as small polarons."}}, "run_times": {"this_property": ["r²SCAN single point with band energies, 7 runs (38 atoms, 81 k-points, spin-polarised): from 51 s (bands at 28 k-points) to 3.2 min (bands at 160 k-points) on 16 vCPUs (AMD EPYC), summing to 15 min.", "BoltzTraP2, band interpolation and Boltzmann transport (38 atoms, 20 bands, 238 irreducible k-points): 5 s on 4 vCPUs (AMD EPYC).", "Together these used 4.1 vCPU-hours."]}}